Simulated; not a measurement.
{"formula": "CsPb(BF4)3", "space_group": "Cm", "property": "orbital make-up of the electronic states", "method": {"name": "r²SCAN, with Löwdin's projections of the states", "program": "our DFT code", "known_error": "In our tests on 61 crystals, our DFT code and VASP agreed within 0.05 eV on a centre and 1 point on a share nine times in ten, but another choice of orbitals often changes a share by 10 to 60% of itself, and typically moves a centre by 0.1 eV, or by 0.3 for an early metal's d and 0.7 for a metal's p."}, "notes": ["Our DFT code projects the states on free atoms' orbitals, made orthogonal by Löwdin's method, and our own script averages over energy, so counts and shares are approximate.", "A shell's centre is the mean energy of the middle 80% of its filled states, over all its element's atoms, and its marks are the means around their 10% and 90% points. Its count includes its share of the bonds, so a formally empty shell has one too.", "What a shell has below the lowest energy that is counted, as in the 2s bands of N, O and F, is left out, so its count can be short.", "Energies are from the valence-band top, and states are counted down to −12 eV, or −17 for Cs 5p and Pb 6s. A shell may have gaps between its marks, so its centre is a mean and needn't be a level. Weight in a distant band can pull a mark far out, and the centre too.", "The shares of the highest filled and the lowest empty state are means over any states that are degenerate with them. Those within 0.3 eV can differ, since a flatter band nearby can outweigh that state.", "The rest of the states lies in shells that aren't named, such as most elements' outer s, or in no orbital, as between the atoms. Most metals' empty p shells aren't projected on, so their neighbours' counts and shares take in part of that weight.", "The empty d shell of Cs isn't projected on, so the other atoms' shares take in part of that weight.", "These states are calculated without spin–orbit coupling, which would split Cs 5p and Pb 6p.", "The remaining notes are on the crystal's structure and ground state.", "Without spin–orbit coupling, the gap in r²SCAN of a halide of Tl or Pb is typically about 10% too narrow.", "With spin–orbit coupling a gap in r²SCAN is usually too narrow, so it needn't be nearer the real one than the gap without."], "caution": "The crystal's structure or ground state is in some doubt; see the notes after the results.", "structure": {"cell": {"a": 9.027, "b": 9.438, "c": 6.502, "beta": 76.68}, "sites": [["Cs", "2a", 0.048, 0, -0.2038], ["Pb", "2a", 0.5925, 0, 0.4254], ["B", "2a", 0.4499, 0, 0.9214], ["B", "4b", 0.3797, 0.2794, 0.4072], ["F", "2a", 0.3021, 0, 1.0329], ["F", "2a", 0.5542, 0, 0.053], ["F", "4b", -0.0196, 0.3799, 0.7869], ["F", "4b", 0.0363, 0.2114, 0.3947], ["F", "4b", 0.3396, 0.1361, 0.4268], ["F", "4b", 0.2981, 0.3534, 0.5854], ["F", "4b", 0.3433, 0.3396, 0.228]], "relaxed_in": "r²SCAN", "starting_structure": "a calculated one from the Materials Project"}, "values": {"filled_shells": {"Cs 5p": {"electrons_per_atom": 6.0, "centre_eV": -3.88, "lower_mark_eV": -4.4, "upper_mark_eV": -3.3}, "Pb 6s": {"electrons_per_atom": 1.9, "centre_eV": -3.2, "lower_mark_eV": -6.2, "upper_mark_eV": 0.0}, "Pb 6p": {"electrons_per_atom": 0.6, "centre_eV": -2.89, "lower_mark_eV": -5.2, "upper_mark_eV": -1.5}, "B 2p": {"electrons_per_atom": 0.8, "centre_eV": -4.4, "lower_mark_eV": -4.8, "upper_mark_eV": -3.6}, "F 2p": {"electrons_per_atom": 5.5, "centre_eV": -2.18, "lower_mark_eV": -5.1, "upper_mark_eV": -0.5}}, "shares_within_0.3_eV_of_the_valence_band_top_percent": {"F 2p": 65, "Pb 6s": 33, "the rest": 1}, "shares_within_0.3_eV_of_the_conduction_band_bottom_percent": {"Pb 6p": 81, "F 2p": 8, "B 2p": 1, "the rest": 10}, "shares_of_the_highest_filled_state_percent": {"F 2p": 62, "Pb 6s": 37, "the rest": 1}, "shares_of_the_lowest_empty_state_percent": {"Pb 6p": 85, "F 2p": 6, "B 2p": 1, "the rest": 8}}, "ground_state": {"method": "r²SCAN", "program": "our DFT code", "energy_above_hull_meV_per_atom": 11, "magnetic_order": "none"}, "notes_on_the_results": {"notes": ["The highest energy at which Cs 5p holds most of the states is −3.69 eV, with no empty range between that and the next filled states.", "The remaining notes are on the crystal's structure and ground state.", "The crystal's relaxation moved far from the starting structure."]}, "run_times": {"this_property": ["Our DFT code, r²SCAN single point with density of states (17 atoms, 4×4×4 k-mesh, 9×9×9 k-mesh for the density of states): 82 s on 16 vCPUs (Intel Xeon)."]}}